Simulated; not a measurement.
{"series": "Guests put into the same voids of amorphous Ta₅₀N₃₂O₁₈, in which only the guest changes", "guest": "V", "host": "amorphous Ta₅₀N₃₂O₁₈", "what": "One extra V atom, put in turn into each cell's roomiest void and the roomiest that lies 4.5 Å or more from that, and the lowest way that was found out of the place in which it comes to rest. That can be the site of a host atom, which it has pushed away. These are single hops, often uphill or with neighbours moving too, and not a path across the film.", "method": "Plane-wave PAW DFT in our DFT code, in neutral cells at the host's own lattice, with a Gaussian smearing of 0.1 eV and no vibrational terms. r²SCAN relaxed the atoms to about 0.025 eV/Å, and ran climbing-image elastic bands to 0.06, at the one k-point (¼, ¼, ¼) and without the program's default test that a top has only one unstable direction. Its energies are single points with a search for lower electronic states, on a shifted 2×2×2 mesh, with a smooth cutoff centred on 540 eV, and are extrapolated to no smearing. PBEsol and RPBE have the same structures, scaled to the host's volume in that functional, with no relaxation or search of their own, so a very low barrier can come out negative. They start from r²SCAN's state, or for a foreign guest from V to Ni afresh, with a moment on it.", "search": "The learned potential PET-MAD-S 1.6 let the guest fall, up to six times, to any lower state that it found within 2 Å or behind a barrier under 0.3 eV. It then pulled it in up to 16 directions until it rested in a well 2 Å or more away, and relaxed up to six of those paths. r²SCAN ran up to four of the lowest. From r²SCAN's start, another learned potential then made bands to up to 32 points around the guest, and r²SCAN ran up to three of the lowest. Where r²SCAN met a lower start, both searches proposed again from there, for up to six rounds in all. r²SCAN's lowest band from the last start that moves the guest 1.8 Å or more is given, with any that ends in a well preferred.", "definitions": "The solution energy is the cell's with the guest, less the host's and that of an atom of the guest's element. Where the host relaxed to a lower state once the guest was taken out, that state is the reference (host_settled_by_eV). The barrier is the path's top over its start, and the top over the element is the sum of those two. Any settling of the glass along the path counts in its top and end. Where the guest's resting place includes the chief moves of a still lower state, which the same cell reached once a guest was taken out in another run, that one is the reference (host_settled_in_another_run_by_eV). An element's reference is its crystal, relaxed in each functional: body-centred cubic V. A rate is (kT/h) exp(−barrier/kT), with that prefactor assumed, for a guest that is already at the start. It ignores the hop back, and so is no rate of diffusion. Neighbours lie within 0.45 Å of the sum of the two covalent radii. Charges and volumes are Bader's, and are null where the program warned of unstable basins at or beside the guest, and for Be, whose charges proved erratic. Moments are Hirshfeld's, and in a host that is otherwise no magnet a small one on the cell alone may be an artefact. atoms_near lists those within 3.6 Å of the guest, by their x, y and z from it in Å. band is at the one k-point, and gives each image's distance of the guest from its start in Å, and its energy in eV. Of the other bands, an unfinished one was usually stopped as too high, so its top is no saddle, and one to no well ends under 0.05 eV below its top. band's_warnings are the program's own codes. estimated_change_at_a_relaxed_volume_eV comes from the pressures and the bulk modulus, and isn't included in any value.", "lab_check": "This missed its check. It rests on three loose measurements of Cu's activation energy, with a mark of 25% on average. The last probably includes the energy of solution, and our mean top over the element is 58% under it. We found no value that we could use for amorphous Ta–N, Ta–Si–N, Ti–Si–N, W–N or a carbide. In 32 scored cases in metallic glasses the same barrier was on average 53% off, and too low in all. So these single hops' barriers and rates shouldn't be taken for those of long-range diffusion. No solution energy was checked.", "known_errors": "Sites differ, so in nitrides and carbides a case's mean solution energy has a standard error of about 0.24 eV (34% of its typical size), and its mean barrier one of 0.23 eV (18%). In other hosts those are 0.16 eV (26%) and 0.18 eV (16%). A missed path leaves a barrier too high, and a missed site leaves a solution energy too high and usually its barrier too low. A settling of the glass that no run exposed counts as binding, and leaves a solution energy too low. The later rounds of the search lowered the first round's top by over 0.1 eV in 161 of 791 voids. In 5% of hops the motion across the top is chiefly the host's, so the barrier of the guest's own step may differ. In 15 cases, a search twice as hard from another seed moved 90 solution energies by a mean of 0.24 eV (31% of their mean size): 22 down and 14 up by over 0.1 eV, and at worst by 2.0. It moved 88 barriers by a mean of 0.29 eV (22% of their mean size): 22 down and 24 up by over 0.1 eV, and at worst by 2.5. It moved those 15 cases' mean barriers by a mean of 0.16 eV (12% of their mean size). Going from the one k-point to the mesh moved 1309 barriers of voids and vacancies by a mean of 0.05 eV (5% of their mean size), and a 3×3×3 mesh then moved 16 voids' barriers by a mean of 0.02 eV (1% of their mean size). VASP's r²SCAN, on the same structures, differed from 23 barriers by a mean of 0.005 eV (0.5% of their mean size). The test of a top's order left 13 voids' barriers unchanged, 12 of them in metallic glasses. Three more, in trial cells of nitrides, gave no comparison, as the repeat found a lower start. No larger cell was tried.", "the_host": {"cells": "3 periodic cells with no surface, chosen from four or five for a low energy and no strong Bragg peak, though so small a cell can be partly ordered or demixed. Learned potentials quenched them from the melt (NEP89, under 1 GPa, at about 100 and 600 K/ps; PET-MAD-S 1.6 at about 300 K/ps), with springs to keep hot anions from pairing. The learned PET-MAD-S 1.6 annealed each briefly and kept whichever of 410 or more local disturbances, swaps of unlike atoms among them, lowered it, and r²SCAN relaxed it to about zero stress. Such a glass can still settle further, and a deposited film can be more porous, less pure or crystalline.", "atoms_in_a_cell": {"N": 36, "O": 20, "Ta": 56}, "in_r²SCAN_without_spin": {"density_g_cm3": 13.16, "one_cell's_rough_bulk_modulus_GPa": 230, "states_at_the_Fermi_level_per_eV_and_atom": 0.28, "mean_Bader_charges_e": {"N": -1.71, "O": -1.29, "Ta": 1.56}}}, "over_the_voids": {"top_over_the_element_eV": {"count": 6, "r²SCAN's_range": [0.13, 1.46], "methods'_agreement_beyond_0.05_eV": {"on_each_member's_sign": {"agree": 6, "disagree": 0}, "on_each_pair's_order": {"agree": 10, "disagree": 3, "too_close_to_tell": 2}}}}, "voids": [{"cell": 1, "top_over_the_element_eV": {"r²SCAN": 1.46, "PBEsol": 1.42, "RPBE": 1.76}, "in_r²SCAN": {"start's_distance_from_the_void_Å": 0.8, "at_the_start": {"neighbours": {"N": {"count": 2, "shortest_Å": 2.0, "mean_Å": 2.05}, "O": {"count": 2, "shortest_Å": 2.02, "mean_Å": 2.06}, "Ta": {"count": 9, "shortest_Å": 2.55, "mean_Å": 2.97}}, "charge_e": 0.94, "volume_Å³": 11.2, "moment_μB": 1.2, "cell's_moment_μB": 1.0, "moment's_size_in_each_method_μB": {"r²SCAN": 1.2, "PBEsol": 0.3, "RPBE": 0.7}, "atoms_near": "N -0.36 0.04 -1.96; O -0.39 -0.49 1.92; O 0.77 1.84 0.64; N -1.70 -1.23 -0.17; Ta 0.03 2.15 -1.37; Ta -0.16 -2.13 -1.69; Ta -2.45 0.32 -1.28; Ta -0.72 -2.46 1.19; Ta -2.50 -0.04 1.54; Ta 1.54 0.11 -2.65; O 1.55 -2.17 1.56; O 2.13 1.78 -1.55; Ta 0.38 1.77 2.66; Ta 3.00 1.28 0.29; O 1.95 0.47 2.61; Ta 2.79 -1.88 -0.16; N -3.12 1.72 0.19"}, "host_atoms_displaced_over_1_Å_at_the_start": {}, "rise_in_the_cell's_pressure_on_insertion_GPa": 0.79, "estimated_change_at_a_relaxed_volume_eV": {"solution_energy": -0.01, "barrier": -0.07}, "at_the_top": {"neighbours": {"N": {"count": 3, "shortest_Å": 1.92, "mean_Å": 2.19}, "O": {"count": 2, "shortest_Å": 1.96, "mean_Å": 2.07}, "Ta": {"count": 8, "shortest_Å": 2.64, "mean_Å": 3.13}}, "charge_e": 1.31, "volume_Å³": 10.4, "moment_μB": 1.7, "cell's_moment_μB": 1.9, "moment's_size_in_each_method_μB": {"r²SCAN": 1.7, "PBEsol": 1.1, "RPBE": 1.4}}, "moving_most_across_the_top": "the guest", "at_the_end": {"neighbours": {"N": {"count": 4, "shortest_Å": 1.89, "mean_Å": 2.03}, "Ta": {"count": 9, "shortest_Å": 2.7, "mean_Å": 3.13}}, "charge_e": 1.19, "volume_Å³": 10.8, "moment_μB": 0.7, "cell's_moment_μB": 0.5, "moment's_size_in_each_method_μB": {"r²SCAN": 0.7, "PBEsol": 0.0, "RPBE": 0.0}}, "jump_Å": 2.71, "neighbours_left_behind": 7, "other_atoms_that_moved_over_1_Å": ["Ta 2.5"], "band": [[0.0, 0.0], [0.1, 1.11], [0.0, 0.83], [0.7, 1.48], [1.7, 1.09], [2.2, 0.65], [2.7, 0.1]], "other_bands'_tops_eV": ["1.48", "2.13 (unfinished)", "2.25 (unfinished)", "2.95 (unfinished)"], "moved_with_spin": true, "rise_in_the_cell's_pressure_from_start_to_top_GPa": 1.31}}, {"cell": 1, "top_over_the_element_eV": {"PBEsol": 0.66, "RPBE": 1.12}, "in_r²SCAN": {"start's_distance_from_the_void_Å": 1.4, "at_the_start": {"neighbours": {"O": {"count": 4, "shortest_Å": 1.92, "mean_Å": 1.94}, "Ta": {"count": 8, "shortest_Å": 2.54, "mean_Å": 3.09}}, "charge_e": 1.33, "volume_Å³": 9.7, "moment_μB": 1.4, "cell's_moment_μB": 1.5, "moment's_size_in_each_method_μB": {"r²SCAN": 1.4, "PBEsol": 0.4, "RPBE": 0.9}}, "host_atoms_displaced_over_1_Å_at_the_start": {}, "rise_in_the_cell's_pressure_on_insertion_GPa": 0.11, "estimated_change_at_a_relaxed_volume_eV": {"solution_energy": 0.0, "barrier": -0.02}, "at_the_top": {"neighbours": {"N": {"count": 1, "shortest_Å": 2.15, "mean_Å": 2.15}, "O": {"count": 4, "shortest_Å": 1.9, "mean_Å": 2.08}, "Ta": {"count": 6, "shortest_Å": 2.66, "mean_Å": 3.18}}, "charge_e": 1.58, "volume_Å³": 9.8, "moment_μB": 2.0, "cell's_moment_μB": 2.2, "moment's_size_in_each_method_μB": {"r²SCAN": 2.0, "PBEsol": 1.5, "RPBE": 1.8}, "atoms_near": "O 0.20 1.89 0.03; O 1.75 -0.67 -0.41; N -0.51 -1.79 1.08; O -0.54 0.39 -2.15; O -1.56 0.65 1.50; Ta -2.37 -1.10 0.51; O 0.84 0.40 2.58; Ta 1.47 -2.19 0.89; Ta -0.19 2.48 -1.95; O 0.18 -2.86 -1.40; N -3.09 0.96 -0.50; O 2.72 1.71 0.65; Ta -1.33 2.81 1.14; O 1.95 2.13 -1.90; Ta -0.80 0.19 3.46; Ta -2.65 0.24 -2.42"}, "moving_most_across_the_top": "the guest", "at_the_end": {"neighbours": {"N": {"count": 1, "shortest_Å": 2.11, "mean_Å": 2.11}, "O": {"count": 4, "shortest_Å": 1.93, "mean_Å": 1.99}, "Ta": {"count": 6, "shortest_Å": 2.63, "mean_Å": 3.14}}, "charge_e": 1.63, "volume_Å³": 9.5, "moment_μB": 2.0, "cell's_moment_μB": 2.5, "moment's_size_in_each_method_μB": {"r²SCAN": 2.0, "PBEsol": 1.5, "RPBE": 1.8}}, "jump_Å": 2.86, "neighbours_left_behind": 9, "other_atoms_that_moved_over_1_Å": [], "band": [[0.0, 0.0], [0.0, 0.21], [0.1, 0.46], [0.1, 0.51], [0.6, 0.68], [1.1, 0.59], [1.6, 0.65], [2.1, 0.93], [2.7, 0.45], [2.9, 0.38], [2.9, 0.39]], "band's_warnings": ["neb_end_point"], "other_bands'_tops_eV": ["1.07", "1.40 (unfinished)", "1.57 (unfinished)"], "moved_with_spin": true, "rise_in_the_cell's_pressure_from_start_to_top_GPa": 0.82}}, {"cell": 2, "host_settled_in_another_run_by_eV": {"r²SCAN": 0.53}, "in_r²SCAN": {"start's_distance_from_the_void_Å": 1.0, "at_the_start": {"neighbours": {"N": {"count": 1, "shortest_Å": 2.11, "mean_Å": 2.11}, "O": {"count": 4, "shortest_Å": 2.01, "mean_Å": 2.07}, "Ta": {"count": 6, "shortest_Å": 2.72, "mean_Å": 3.16}}, "charge_e": 1.56, "volume_Å³": 10.4, "moment_μB": 2.0, "cell's_moment_μB": 1.9, "moment's_size_in_each_method_μB": {"r²SCAN": 2.0, "PBEsol": 1.7, "RPBE": 1.8}}, "host_atoms_displaced_over_1_Å_at_the_start": {"O": 1}, "rise_in_the_cell's_pressure_on_insertion_GPa": 0.55, "estimated_change_at_a_relaxed_volume_eV": {"solution_energy": 0.01, "barrier": 0.0}, "at_the_top": {"neighbours": {"N": {"count": 1, "shortest_Å": 2.36, "mean_Å": 2.36}, "O": {"count": 4, "shortest_Å": 1.96, "mean_Å": 2.09}, "Ta": {"count": 6, "shortest_Å": 2.82, "mean_Å": 3.18}}, "charge_e": 1.55, "volume_Å³": 11.1, "moment_μB": 2.4, "cell's_moment_μB": 2.2, "moment's_size_in_each_method_μB": {"r²SCAN": 2.4, "PBEsol": 2.1, "RPBE": 2.3}}, "moving_most_across_the_top": "the guest", "at_the_end": {"neighbours": {"N": {"count": 2, "shortest_Å": 1.93, "mean_Å": 1.93}, "O": {"count": 4, "shortest_Å": 1.88, "mean_Å": 2.19}, "Ta": {"count": 5, "shortest_Å": 2.74, "mean_Å": 2.9}}, "charge_e": 1.7, "volume_Å³": 8.9, "moment_μB": 1.4, "cell's_moment_μB": 1.4, "moment's_size_in_each_method_μB": {"r²SCAN": 1.4, "PBEsol": 0.7, "RPBE": 1.1}}, "jump_Å": 2.72, "neighbours_left_behind": 8, "other_atoms_that_moved_over_1_Å": [], "band": [[0.0, 0.0], [0.5, 0.44], [1.1, 0.57], [1.2, 0.54], [1.3, 0.52], [1.8, 0.75], [2.2, 1.01], [2.6, 0.7], [2.7, 0.53]], "other_bands'_tops_eV": ["1.14", "0.80 (to no well)", "1.18 (unfinished)", "1.49 (unfinished)", "1.56 (unfinished)"], "proposed_paths_that_gave_no_band": 1, "moved_with_spin": true, "rise_in_the_cell's_pressure_from_start_to_top_GPa": -0.1}}, {"cell": 2, "took_the_site_of_a_host_atom": "Ta", "doubts": ["Some of these results are doubtful; see the notes after them."], "top_over_the_element_eV": {"r²SCAN": 1.03, "PBEsol": 0.46, "RPBE": 1.21}, "in_r²SCAN": {"start's_distance_from_the_void_Å": 4.2, "at_the_start": {"neighbours": {"N": {"count": 3, "shortest_Å": 2.01, "mean_Å": 2.14}, "O": {"count": 1, "shortest_Å": 2.28, "mean_Å": 2.28}, "Ta": {"count": 8, "shortest_Å": 2.51, "mean_Å": 2.85}}, "charge_e": 0.86, "volume_Å³": 10.7, "moment_μB": 0.0}, "host_atoms_displaced_over_1_Å_at_the_start": {"N": 1, "O": 2, "Ta": 2}, "rise_in_the_cell's_pressure_on_insertion_GPa": 0.85, "estimated_change_at_a_relaxed_volume_eV": {"solution_energy": -0.02, "barrier": -0.02}, "at_the_top": {"neighbours": {"N": {"count": 3, "shortest_Å": 1.99, "mean_Å": 2.3}, "O": {"count": 1, "shortest_Å": 2.2, "mean_Å": 2.2}, "Ta": {"count": 9, "shortest_Å": 2.46, "mean_Å": 2.92}}, "charge_e": 0.74, "volume_Å³": 10.9, "moment_μB": 0.0, "atoms_near": "N -0.21 -1.98 0.14; O 1.77 1.29 0.11; N -2.02 -0.24 0.97; Ta -0.61 0.51 2.32; Ta -0.28 0.61 -2.45; Ta 1.69 -1.89 -0.65; N 1.74 -0.25 -1.98; Ta -2.46 1.09 -0.44; Ta 2.39 -0.18 1.51; Ta -2.20 -1.82 -0.49; O 1.26 1.49 2.39; Ta 0.40 -2.30 2.12; N 0.38 2.54 -2.08; Ta 2.58 1.67 -1.72; Ta -0.90 3.22 1.16"}, "moving_most_across_the_top": "N, 4.4 Å from the guest", "at_the_end": {"neighbours": {"N": {"count": 3, "shortest_Å": 2.0, "mean_Å": 2.09}, "O": {"count": 2, "shortest_Å": 2.01, "mean_Å": 2.27}, "Ta": {"count": 9, "shortest_Å": 2.54, "mean_Å": 2.97}}, "charge_e": 0.99, "volume_Å³": 10.4, "moment_μB": 0.7, "cell's_moment_μB": 0.9, "moment's_size_in_each_method_μB": {"r²SCAN": 0.7, "PBEsol": 0.0, "RPBE": 0.4}}, "jump_Å": 2.19, "neighbours_left_behind": 6, "other_atoms_that_moved_over_1_Å": ["N 1.6"], "band": [[0.0, 0.0], [0.2, 0.58], [0.2, -0.14], [0.2, -0.06], [0.9, 0.3], [1.6, 0.28], [2.2, -0.68]], "other_bands'_tops_eV": ["0.59", "0.61", "2.39 (unfinished)"], "moved_with_spin": true, "rise_in_the_cell's_pressure_from_start_to_top_GPa": 0.4}, "notes_on_the_results": {"doubts": ["The motion across the top is chiefly that of other atoms, so the barrier of the hopping atom's own step may differ."]}}, {"cell": 3, "top_over_the_element_eV": {"r²SCAN": 0.13, "PBEsol": 0.27, "RPBE": 0.77}, "in_r²SCAN": {"start's_distance_from_the_void_Å": 2.9, "at_the_start": {"neighbours": {"N": {"count": 3, "shortest_Å": 2.01, "mean_Å": 2.07}, "O": {"count": 1, "shortest_Å": 2.0, "mean_Å": 2.0}, "Ta": {"count": 8, "shortest_Å": 2.63, "mean_Å": 3.12}}, "charge_e": 1.4, "volume_Å³": 10.9, "moment_μB": 1.6, "cell's_moment_μB": 1.9, "moment's_size_in_each_method_μB": {"r²SCAN": 1.6, "PBEsol": 1.0, "RPBE": 1.3}}, "host_atoms_displaced_over_1_Å_at_the_start": {}, "rise_in_the_cell's_pressure_on_insertion_GPa": 0.1, "estimated_change_at_a_relaxed_volume_eV": {"solution_energy": 0.0, "barrier": 0.0}, "at_the_top": {"neighbours": {"N": {"count": 2, "shortest_Å": 1.94, "mean_Å": 2.03}, "O": {"count": 3, "shortest_Å": 1.94, "mean_Å": 2.09}, "Ta": {"count": 7, "shortest_Å": 2.52, "mean_Å": 3.1}}, "charge_e": 1.58, "volume_Å³": 9.0, "moment_μB": 1.5, "cell's_moment_μB": 1.2, "moment's_size_in_each_method_μB": {"r²SCAN": 1.5, "PBEsol": 0.9, "RPBE": 1.2}}, "moving_most_across_the_top": "the guest", "at_the_end": {"neighbours": {"N": {"count": 3, "shortest_Å": 1.98, "mean_Å": 2.18}, "O": {"count": 3, "shortest_Å": 2.0, "mean_Å": 2.06}, "Ta": {"count": 7, "shortest_Å": 2.49, "mean_Å": 3.04}}, "charge_e": 1.54, "volume_Å³": 8.6, "moment_μB": 1.4, "cell's_moment_μB": 1.0, "moment's_size_in_each_method_μB": {"r²SCAN": 1.4, "PBEsol": 0.6, "RPBE": 1.0}}, "jump_Å": 2.05, "neighbours_left_behind": 5, "other_atoms_that_moved_over_1_Å": [], "band": [[0.0, 0.0], [0.1, 0.18], [0.5, 0.49], [1.2, 0.72], [1.5, 0.63], [1.8, 0.87], [2.0, 0.76]], "other_bands'_tops_eV": ["1.20 (unfinished)", "1.30 (unfinished)", "1.67 (unfinished)"], "moved_with_spin": true, "rise_in_the_cell's_pressure_from_start_to_top_GPa": -0.3}}, {"cell": 3, "in_r²SCAN": {"start's_distance_from_the_void_Å": 0.4, "at_the_start": {"neighbours": {"N": {"count": 1, "shortest_Å": 1.97, "mean_Å": 1.97}, "O": {"count": 3, "shortest_Å": 2.0, "mean_Å": 2.06}, "Ta": {"count": 8, "shortest_Å": 2.57, "mean_Å": 2.91}}, "charge_e": 1.01, "volume_Å³": 10.2, "moment_μB": 0.8, "cell's_moment_μB": 0.9, "moment's_size_in_each_method_μB": {"r²SCAN": 0.9, "PBEsol": 0.0, "RPBE": 0.0}}, "host_atoms_displaced_over_1_Å_at_the_start": {}, "rise_in_the_cell's_pressure_on_insertion_GPa": 0.81, "estimated_change_at_a_relaxed_volume_eV": {"solution_energy": -0.01, "barrier": 0.01}, "at_the_top": {"neighbours": {"N": {"count": 2, "shortest_Å": 1.99, "mean_Å": 2.22}, "O": {"count": 3, "shortest_Å": 1.99, "mean_Å": 2.18}, "Ta": {"count": 7, "shortest_Å": 2.83, "mean_Å": 3.17}}, "charge_e": 1.48, "volume_Å³": 11.0, "moment_μB": 2.3, "cell's_moment_μB": 2.5, "moment's_size_in_each_method_μB": {"r²SCAN": 2.3, "PBEsol": 1.9, "RPBE": 2.1}}, "moving_most_across_the_top": "the guest", "at_the_end": {"neighbours": {"N": {"count": 3, "shortest_Å": 2.07, "mean_Å": 2.12}, "O": {"count": 2, "shortest_Å": 2.07, "mean_Å": 2.08}, "Ta": {"count": 7, "shortest_Å": 2.77, "mean_Å": 3.17}}, "charge_e": 1.51, "volume_Å³": 10.6, "moment_μB": 2.1, "cell's_moment_μB": 2.2, "moment's_size_in_each_method_μB": {"r²SCAN": 2.1, "PBEsol": 1.6, "RPBE": 1.8}}, "jump_Å": 3.22, "neighbours_left_behind": 8, "other_atoms_that_moved_over_1_Å": [], "band": [[0.0, 0.0], [0.2, 0.12], [0.9, 0.42], [1.2, 0.23], [1.3, 0.15], [1.7, 0.14], [2.1, 0.19], [2.4, 0.43], [2.9, -0.36], [3.1, -0.75], [3.2, -0.84]], "other_bands'_tops_eV": ["0.43", "0.43", "1.52 (unfinished)"], "moved_with_spin": true, "rise_in_the_cell's_pressure_from_start_to_top_GPa": -0.68}}], "run_times": ["a search for paths on the learned potential PET-MAD-S 1.6 (113 atoms): 5,144 s on 16 vCPUs (AMD EPYC).", "r²SCAN relaxations and elastic bands in our DFT code, for a guest in a void, 15 runs (113 atoms): 110 to 473 s each on one H100.", "searches for saddles and their ends with a learned potential, and not DFT, 8 runs (113 atoms): 50 to 210 s each on one shared H100.", "searches for lower electronic states, and single points in r²SCAN, PBEsol and RPBE, in our DFT code, 8 runs (112 to 113 atoms): 52 to 133 s each on one H100.", "a search for paths on the learned potential PET-MAD-S 1.6 (113 atoms): 3,806 s on 4 vCPUs (AMD EPYC).", "r²SCAN relaxation of an element's crystal in our DFT code (1 atoms): 41 s on 8 vCPUs (Intel Xeon).", "PBEsol relaxation of an element's crystal in our DFT code (1 atoms): 11 s on 8 vCPUs (AMD EPYC).", "RPBE relaxation of an element's crystal in our DFT code (1 atoms): 27 s on 8 vCPUs (Intel Xeon).", "searches for lower electronic states, and single points in r²SCAN, PBEsol and RPBE, in our DFT code, 2 runs (112 atoms): 53 to 59 s each on one H200."]}